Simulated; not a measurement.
{"formula": "CdTcCl6", "space_group": "P-31m", "property": "orbital make-up of the electronic states", "method": {"name": "r²SCAN+rVV10, with Löwdin's projections of the states", "program": "our DFT code", "known_error": "In our tests on 61 crystals, our DFT code and VASP agreed within 0.05 eV on a centre and 1 point on a share nine times in ten, but another choice of orbitals often changes a share by 10 to 60% of itself, and typically moves a centre by 0.1 eV, or by 0.3 for an early metal's d and 0.7 for a metal's p."}, "notes": ["Our DFT code projects the states on free atoms' orbitals, made orthogonal by Löwdin's method, and our own script averages over energy, so counts and shares are approximate.", "A shell's centre is the mean energy of the middle 80% of its filled states, over all its element's atoms, and its marks are the means around their 10% and 90% points. Its count includes its share of the bonds, so a formally empty shell has one too.", "In our tests against measurement (in arXiv:1505.05245 and arXiv:2007.11150), r²SCAN put the d states of Zn and Cd 1.6 to 3.2 eV too high.", "Energies are from the valence-band top, and states are counted down to −12 eV, or −17 for Cd 4d and Cl 3p. A shell may have gaps between its marks, so its centre is a mean and needn't be a level. Weight in a distant band can pull a mark far out, and the centre too.", "The shares of the highest filled and the lowest empty state are means over any states that are degenerate with them. Those within 0.3 eV can differ, since a flatter band nearby can outweigh that state.", "The rest of the states lies in shells that aren't named, such as most elements' outer s, or in no orbital, as between the atoms. Most metals' empty p shells aren't projected on, so their neighbours' counts and shares take in part of that weight.", "The remaining notes are on the crystal's structure and ground state.", "Without a U, the gap in r²SCAN+rVV10 of a compound with moments on an open d shell can be several times too narrow.", "r²SCAN+rVV10 can choose the wrong magnetic order, or give one to a crystal that really has none."], "values": {"filled_shells": {"Cd 4d": {"electrons_per_atom": 10.0, "centre_eV": -7.23, "lower_mark_eV": -7.4, "upper_mark_eV": -6.6}, "Tc 4d": {"electrons_per_atom": 5.1, "centre_eV": -2.89, "lower_mark_eV": -4.4, "upper_mark_eV": -0.2}, "Cl 3p": {"electrons_per_atom": 5.4, "centre_eV": -2.15, "lower_mark_eV": -4.1, "upper_mark_eV": -0.7}}, "shares_within_0.3_eV_of_the_valence_band_top_percent": {"Cl 3p": 58, "Tc 4d": 40, "Cd 4d": 1, "the rest": 1}, "shares_within_0.3_eV_of_the_conduction_band_bottom_percent": {"Tc 4d": 78, "Cl 3p": 19, "the rest": 3}, "shares_of_the_highest_filled_state_percent": {"Cl 3p": 62, "Tc 4d": 36, "Cd 4d": 1, "the rest": 1}, "shares_of_the_lowest_empty_state_percent": {"Tc 4d": 81, "Cl 3p": 13, "the rest": 6}}, "structure": {"cell": {"a": 6.15, "c": 6.42}, "sites": [["Cd", "1a", 0, 0, 0], ["Tc", "1b", 0, 0, 0.5], ["Cl", "6k", 0.311, 0, 0.2814]], "relaxed_in": "r²SCAN+rVV10", "starting_structure": "a calculated one from the Alexandria database"}, "ground_state": {"method": "r²SCAN+rVV10", "program": "our DFT code", "energy_above_hull_meV_per_atom": 43, "magnetic_order": "antiferromagnetic"}, "notes_on_the_results": {"notes": ["The remaining notes are on the crystal's structure and ground state.", "The crystal's relaxation began in space group C2/m with 8 atoms in the primitive cell, and ended within 0.03 Å of the higher symmetry of space group P-31m."]}, "run_times": {"this_property": ["Our DFT code, r²SCAN+rVV10 single point with density of states (16 atoms, 45 k-points, 490-point k-mesh for the density of states, spin-polarised): 2.0 min on 16 vCPUs (Intel Xeon)."]}}